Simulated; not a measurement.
{"formula": "Na2Mn2CrO6", "space_group": "C2", "property": "relaxed structure and formation energy", "method": {"name": "r²SCAN+U (U = 1.7 eV on Mn and 1 eV on Cr)", "program": "dft", "known_error": "On oxides and halides with a U in our tests, it missed measured formation enthalpies by 0.03 eV per atom and volumes by 1% on average. Its competing phases and elements may have used any of our builds. Put on one zero, their energies agreed within 0.13 meV per atom in nine of ten, but about one magnetic run in fifty ended in another state."}, "notes": ["A learned potential took the relaxation's first steps, and DFT finished it. No distortion of lower symmetry was looked for, except any that an order of spins or orbitals brings, so the crystal may be unstable against one.", "The hull is built from a list of measured and predicted phases of these elements, in the same method. Most of those were relaxed by a learned potential and then loosely by DFT, which in a few left the potential's cell as it was.", "The energies of the metals with a U, and of O₂, F₂ and Cl₂, each have a shift that is fitted to measured formation enthalpies.", "A label such as Na1 counts that element's sites, in the structure's order.", "The formation energy is relative to bcc Na, Mn's fitted energy, Cr's fitted energy and O₂'s fitted energy.", "Our list of phases has no other structure of this formula, so none was compared.", "In our tests on oxides, the gap in r²SCAN with a U missed measured ones by 0.5 eV on average, and was about as often too wide as too narrow.", "r²SCAN+U can choose the wrong magnetic order, or give one to a crystal that really has none.", "With a U, an order of the d orbitals can distort a crystal far more than it really does."], "caution": "Some of these results are doubtful; see the notes after them.", "structure": {"cell": {"a": 5.18, "b": 8.678, "c": 5.741, "beta": 108.85}, "sites": [["Na", "2a", 0, 0, 0], ["Na", "2a", 0, 0.3377, 0], ["Mn", "2b", 0, 0.5002, 0.5], ["Mn", "2b", 0, 0.8314, 0.5], ["Cr", "2b", 0, 0.1698, 0.5], ["O", "4c", 0.206, 0.3436, 0.6983], ["O", "4c", 0.2299, 0.6655, 0.6845], ["O", "4c", 0.2355, 0.9974, 0.6819]], "relaxed_in": "r²SCAN+U (U = 1.7 eV on Mn and 1 eV on Cr)", "before_relaxation": {"source": "a calculated one from the Alexandria database", "space_group": "C2/m", "cell": {"a": 5.13, "b": 9.11, "c": 5.75, "beta": 106.79}, "sites": [["Na", "4g", 0, 0.1646, 0], ["Mn", "4h", 0, 0.3352, 0.5], ["Cr", "2c", 0, 0, 0.5], ["O", "4i", 0.2671, 0, 0.3082], ["O", "8j", 0.2347, 0.1682, 0.6865]]}}, "values": {"formation_energy_eV_per_atom": -2.094, "energy_above_hull_meV_per_atom": 17, "band_gap_eV": 1.31, "gap_is_direct": false, "least_direct_gap_eV": 1.58, "density_g_per_cm3": 4.13, "volume_Å3_per_atom": 11.1, "magnetic_order": "ferrimagnetic", "kind_of_order_is_decided_in_this_method": true, "net_moment_μB_per_formula_unit": 2.0, "dimensions_of_bonding": 3, "is_polar": true, "nearest_neighbours_Å": {"Mn–O": 1.87, "Cr–O": 1.98, "Na–O": 2.31}, "neighbours": {"Na1": "6 O (2 at 2.34, 2 at 2.38 and 2 at 2.50 Å) [NaO₆ octahedron, angles 73 to 109°]", "Na2": "6 O (2 at 2.31, 2 at 2.35 and 2 at 2.42 Å)", "Mn1": "6 O (2 at 1.87, 2 at 1.94 and 2 at 1.97 Å) [MnO₆ octahedron, angles 84 to 97°]", "Mn2": "6 O (2 at 1.95, 2 at 1.96 and 2 at 2.18 Å) [MnO₆ octahedron, uneven bonds, angles 80 to 99°]", "Cr": "6 O (2 at 1.98, 2 at 2.00 and 2 at 2.01 Å) [CrO₆ octahedron, angles 81 to 98°]", "O1": "2 Mn at 1.87 and 2.18 Å, 1 Cr at 1.98 Å and 2 Na at 2.31 and 2.34 Å", "O2 and O3": "2 Mn at 1.94 to 1.97 Å, 1 Cr at 2.00 to 2.01 Å and 2 Na at 2.35 to 2.50 Å"}, "shortest_distances_of_other_pairs_Å": {"Mn–Cr": 2.87, "Mn–Mn": 2.87, "Na–Na": 2.93, "Na–Mn": 3.19, "Na–Cr": 3.22}, "lowest_mixture_of_other_formulas": [{"formula": "Na2MnCr2O6", "space_group": "C2/m", "share_of_atoms": 0.5, "formation_energy_eV_per_atom": -2.198, "structure_is_from": "Alexandria"}, {"formula": "NaMn2O4", "space_group": "Pnma", "share_of_atoms": 0.318, "formation_energy_eV_per_atom": -2.006, "structure_is_from": "the Materials Project"}, {"formula": "NaMnO2", "space_group": "Pmmn", "share_of_atoms": 0.182, "formation_energy_eV_per_atom": -2.05, "structure_is_from": "the Materials Project"}], "energy_above_that_mixture_meV_per_atom": 17}, "notes_on_the_results": {"notes": ["The crystal's relaxation began in space group C2/m with 11 atoms in the primitive cell, and didn't keep that symmetry.", "Through its 6 O, each Na shares edges with 3 Na, 4 Mn and 2 Cr, and corners with 4 Mn and 2 Cr. Through its 6 O, each Mn shares edges with 4 Na, 3 Mn and 3 Cr, and corners with 4 Na. Through its 6 O, Cr shares edges with 4 Na and 6 Mn, and corners with 4 Na.", "Against the structure on which the magnetic orders were first compared, the lowest one's relaxation shifts atoms by up to 0.11 Å.", "Occupations of the d shells' natural orbitals, out of 1 for each spin, with U = 1 eV on Cr and 1.7 eV on Mn: Mn1, majority 1.00, 0.99 × 2, 0.52, 0.51 and minority 0.33, 0.30, 0.13, 0.11 × 2; Mn2, majority 1.00, 0.99 × 2, 0.98, 0.45 and minority 0.26, 0.17, 0.09, 0.07 × 2; Cr, majority 0.98 × 2, 0.97, 0.32, 0.31 and minority 0.25, 0.24, 0.10 × 2, 0.09.", "The electrons with a U may settle in several states, and this is the lowest that a search found in this cell. The orbitals with a U have less symmetry than the starting structure, and the atoms were free to follow.", "The band gap runs from the top of the valence bands at the zone-boundary point k = (0, 0, 0.5) in the minority spin to the bottom of the conduction bands at a point near k = (0.51, 0, −0.45) in the other. The least direct gap within one spin lies at a point near k = (0.26, 1, 0.21). Here k is in the reciprocal axes of the conventional cell."]}, "run_times": {"relaxation_and_ground_state": ["The learned potential PET-OMat, first guess at the structure, which DFT may not use (11 atoms): 12 s on 4 vCPUs (AMD EPYC).", "r²SCAN+U single point, 26 runs (spin-polarised): from 11 s (11 atoms, 45 k-points, light settings) to 31 s (22 atoms, 48 k-points, light settings) on 4 vCPUs (Intel Xeon), summing to 10 min.", "r²SCAN+U single point, 32 runs (spin-polarised): from 7 s (11 atoms, 240 k-points, light settings) to 97 s (22 atoms, 180 k-points) on 16 vCPUs, summing to 8.8 min.", "r²SCAN+U search for the lowest filling of the orbitals, 3 runs (11 atoms, 3×3×3 k-mesh, spin-polarised, light settings): 11 to 37 s each on 4 vCPUs (Intel Xeon), summing to 82 s.", "r²SCAN+U relaxation, 12 runs (spin-polarised): from 16 s (11 atoms, 84 k-points, 9 steps) to 38 s (11 atoms, 336 k-points, 8 steps) on 16 vCPUs (Intel Xeon), summing to 5.0 min.", "r²SCAN+U single point with band energies, 2 runs (11 atoms, 336 k-points, spin-polarised): 10 s (bands at 35 k-points) and 21 s (bands at 152 k-points) on 16 vCPUs.", "Together these used 4.6 vCPU-hours."]}}